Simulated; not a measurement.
{"formula": "Zn5Te4S", "space_group": "Imm2", "property": "point defect", "of": {"defect": "F on S's site"}, "method": {"name": "r²SCAN+rVV10 supercell at one k-point, searched from several starting structures in PBEsol, corrected for its size, and set against HSE06's band edges", "program": "VASP 6.6.1, with our DFT code for the band edges and the permittivity, and pydefect 0.10.1 for the correction"}, "notes": ["Charges from +1 to −1 were calculated, in a supercell of 50 atoms whose images lie 10.3 Å apart. There, at one mean-value k-point, away from Γ, VASP relaxed eleven defect structures with PBEsol, and then, with r²SCAN+rVV10, the best at each charge that the defect held. A relaxation stops, often at its first step in the second functional, once it is predicted to gain under 4 meV more in the first or 8 meV in the second, and that gain is counted. One that runs out of steps may have up to 50 meV left. The size correction (after Kumagai and Oba) uses a static permittivity of 10.1 to 10.5 by axis.", "F₂ is taken as no richer than at 1000 K and 1 bar, and all else is at 0 K.", "Only the nearest neighbours are listed, so longer bonds may be left out.", "The remaining notes are on the crystal's structure and ground state.", "The gap in r²SCAN+rVV10 is typically 20 to 30% too narrow, by our tests.", "With spin–orbit coupling a gap in r²SCAN+rVV10 is usually too narrow, so it needn't be nearer the real one than the gap without."], "caution": "Some of these results are doubtful; see the notes after them.", "values": {"host_band_gap_eV": 1.97, "stable_charges": [1, -1], "transition_levels": [{"charges": "+1/-1", "above_valence_band_eV": 1.06, "below_conduction_band_eV": 0.9}], "formation_energy_with_fermi_level_at_valence_band_top_eV": {"+1": 0.24, "0": 1.74, "-1": 2.37}, "formation_energy_with_fermi_level_in_mid_gap_eV": 1.22, "growth_for_these_energies": {"favours_the_defect": "most", "chemical_potentials_from_elements_at_0_K_eV": {"F": -3.93, "S": -1.95}, "in_equilibrium_with": ["the phases into which the crystal would decompose, in its place", "elemental Zn", "solid ZnS from the Materials Project", "solid ZnF₂ from the Materials Project"]}, "capture_of_a_carrier": {"charge_before": 0, "captures": "electron", "zero_phonon_line_eV": 1.34, "relaxation_energy_eV": 0.95, "mean_phonon_energy_meV": 15, "huang_rhys_factor": 65.2, "classical_barrier_to_nonradiative_capture_eV": 0.04, "emission_peak_if_radiative_eV": null, "emission_width_at_300_K_eV": null}}, "structure": {"cell": {"a": 4.204, "b": 21.059, "c": 5.909}, "sites": [["Zn", "2a", 0, 0, 0], ["Zn", "4d", 0, 0.2007, 0.0522], ["Zn", "4d", 0, 0.4113, 0.0535], ["Te", "4d", 0, 0.0953, 0.2894], ["Te", "4d", 0, 0.3048, 0.2916], ["S", "2b", 0, 0.5, 0.2928]], "relaxed_in": "r²SCAN+rVV10", "starting_structure": "a calculated one, made by putting other elements into a structure from the Materials Project or the Crystallography Open Database and relaxing it with the learned potential PET-OMat"}, "ground_state": {"method": "r²SCAN+rVV10", "program": "our DFT code", "energy_above_hull_meV_per_atom": 30, "magnetic_order": "none"}, "notes_on_the_results": {"notes": ["Aligned by the mean electrostatic potential, HSE06's valence-band top lies 0.25 eV below r²SCAN+rVV10's, and its conduction-band bottom 0.24 eV above r²SCAN+rVV10's, whose gap is 1.47 eV with the supercell's settings. These values leave out spin–orbit coupling, which narrows the ground state's gap by 0.16 eV. Unless it is said below, a deep level stays put while those edges move, so its depth changes by that edge's shift.", "The level (+1/−1) takes more than one electron at once (negative U), and there the charge 0 lies 0.43 eV higher.", "At a charge of +1, it has 2 Zn at 2.00 Å, where S had 4 Zn at 2.34 to 2.43 Å (of which 2 Zn are now 3.48 to 3.57 Å away), and lies 0.6 Å off the site, and 2 Zn atoms have moved 0.7 to 0.8 Å away from the defect's site. At a charge of −1, it has 2 Zn at 1.98 to 2.01 Å, where S had 4 Zn at 2.34 to 2.43 Å (of which 2 Zn are now 2.77 to 3.30 Å away), and lies 1.2 Å off the site, and one Zn atom has moved 0.9 Å towards the defect's site.", "These energies put the crystal 30 meV per atom above its competing phases of other formulas, which is within the functional's error, so it is taken as level with them, which narrows the chemical potentials' range or fixes them.", "At a charge of 0 the defect can capture an electron from the conduction-band bottom, which frees 1.34 eV. The atoms then move, by 6.5 amu^½ Å in mass-weighted distance, and give 0.95 eV to phonons, so the emission peaks at 0.39 eV. Of that relaxation, 0.07 eV is the correction for the cell's size, mostly for the ions' polarisation beyond it. The motion and its forces are only those within the cell. By the forces that set off that motion, the phonons' mean energy is 15 meV, and so the Huang–Rhys factor is 65. That makes the band 0.28 eV wide at half its height in the cold, and 0.53 eV at 300 K. The two states' parabolas cross 0.04 eV up, which is the classical barrier to capture without light. Any error in HSE06's gap passes into these energies. This capture is at the level (0/−1), 0.63 eV above the valence-band top and 1.34 eV below the conduction-band bottom. That isn't among the levels above, since the state at a charge of 0 misses being stable by 0.43 eV where it comes nearest. In that state, with one unpaired electron and 43% of the atoms' spin on two Zn, it has 3 Zn at 2.09 to 2.27 Å, where S had 4 Zn at 2.34 to 2.43 Å (of which 1 Zn is now 3.36 Å away), and lies 0.9 Å off the site. Stiff modes rule the phonons' mean energy, so the Huang–Rhys factor is a lower bound. By these energies so much of what the capture frees goes to phonons that it would hardly give light, so its peak and width are only for information. In our tests in GaN, this method's emission peaks were 0.15 to 0.9 eV too low.", "Not every starting structure settled in the search for a distortion that traps an electron at a charge of +1, so a lower state at a charge of 0 may have been missed."], "on_the_method": {"known_error": "Twenty donors' levels were 0.15 eV from measured ones on average, but the seven deeper than 0.1 eV were 0.4 off and the worst 1.4; formation energies were 0.5 eV off for Schottky and Frenkel pairs, nearly all in halides, and a like calculation of neutral oxygen vacancies was 0.8 eV off."}}, "run_times": {"this_property": ["Our DFT code, r²SCAN single point, 2 runs (10 atoms): 11 s (40 k-points) and 23 s (200 k-points) on 4 vCPUs (AMD EPYC).", "Our DFT code, r²SCAN single point with band energies, 3 runs (10 atoms): from 10 s (40 k-points, bands at 8 k-points) to 23 s (40 k-points, bands at 60 k-points) on 4 vCPUs, summing to 46 s.", "Our DFT code, HSE06 single point with band energies (10 atoms, 48 k-points, bands at 1 k-point): 91 s on 16 vCPUs (AMD EPYC).", "Our DFT code, r²SCAN DFPT Γ-point phonons, permittivity and Born charges with their ground state (10 atoms, 64 k-points, 432-point k-mesh for the density and further k-points of its own for the field's response): 7.2 min on 4 vCPUs (Intel Xeon Platinum 8488C).", "pydefect, finite-size charge corrections, 12 runs: 2 to 3 s each on 4 vCPUs (AMD EPYC), summing to 25 s.", "Its runs, timed or not, include those on the perfect crystal, and any on an element, but not those behind its hull of competing phases."]}}